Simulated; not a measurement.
{"formula": "AgPb(CO3)2", "space_group": "C2/c", "property": "refractive index and optical absorption", "method": {"name": "r²SCAN by independent particles, moved to HSE06's gap, without excitons, local fields, phonons or spin–orbit coupling", "program": "dft", "known_error": "We have no test on magnets, and in our tests on 54 other crystals with direct gaps over 1.2 eV, it missed the refractive index measured below the gap by 3% on average."}, "notes": ["The onsets share the error of HSE06's gap. We have no test on such magnets, and in our tests on 44 magnetic insulators of 3d metals HSE06 missed the measured gap by 0.7 eV on average.", "The remaining notes are on the crystal's structure and ground state.", "r²SCAN can choose the wrong magnetic order, or give one to a crystal that really has none."], "caution": "Some of these results are doubtful; see the notes after them.", "values": {"refractive_index_at_long_wavelengths": 2.56, "electronic_permittivity": 6.82, "refractive_index_at_589_nm": 1.64, "refractive_index_at_589_nm_by_polarisation": {"at 14° from a": 1.61, "along b": 1.51, "at 24° from c": 1.8}, "birefringence_at_long_wavelengths": 1.151, "birefringence_at_589_nm": 0.293, "abbe_number": null, "onset_of_direct_absorption_at_1_per_μm_eV": 1.49, "onset_above_band_gap_eV": 0.15, "onset_of_direct_absorption_at_10_per_μm_eV": 1.49, "direct_absorption_at_589_nm_per_μm": 27, "efficiency_of_an_ideal_solar_cell_0.5_μm_thick_by_direct_absorption_percent": 28.2}, "structure": {"cell": {"a": 8.628, "b": 9.492, "c": 6.374, "beta": 100.21}, "sites": [["Ag", "4e", 0, 0.0986, 0.25], ["Pb", "4e", 0, 0.6448, 0.25], ["C", "8f", 0.2292, 0.3663, 0.2324], ["O", "8f", 0.1261, 0.4425, 0.1165], ["O", "8f", 0.1392, 0.0839, 0.6705], ["O", "8f", 0.2077, 0.2324, 0.2512]], "relaxed_in": "r²SCAN", "starting_structure": "a calculated one from the Alexandria database"}, "ground_state": {"method": "r²SCAN", "program": "dft", "energy_above_hull_meV_per_atom": 26, "magnetic_order": "antiferromagnetic"}, "notes_on_the_results": {"notes": ["Every transition is moved up by 0.87 eV, which makes the least direct gap 1.49 eV, as in HSE06. The band gap in HSE06 is 1.35 eV, and without phonons nothing is absorbed between the two.", "The transition across r²SCAN's least direct gap is weak: its Kane energy 2|p|²/m is 0.52 eV, as a mean over polarisations. Several states lie at each end, and the Kane energy is summed over those at one end. No transition at that point up to 3.0 eV higher has a mean Kane energy of 1 eV. But absorption is strong just above that gap, so the transition across the least direct gap doesn't describe the edge.", "Up to 8 eV, the mean ε₂, smoothed by 0.1 eV, has peaks of 20 at 1.6 eV and 2.0 at 2.9 eV.", "Light of 589 nm lies above the direct gap, so the index there is the real part of a complex one, which we haven't tested and which can change fast with the wavelength. The mean index rises by 0.0835 from 656 to 486 nm, for an Abbe number of 7.4, which doesn't count, since the crystal absorbs at or near those wavelengths.", "The mean indices, the absorption, its onsets and the efficiency are from n and k averaged over the three principal polarisations, whose permittivities are the eigenvalues of the complex tensor. The electronic permittivity is the mean of those eigenvalues in the static limit, and so needn't be the mean index squared. At 589 nm the three polarisations have indices of 1.51, 1.62 and 1.79, and coefficients 4πk/λ of 36, 43 and 2.6 per μm. Where the polarisations differ much, a real film or powder can be far from their mean, depending on its grains' size and orientation. Strong transitions at lower photon energies push at least one polarisation's ε₁ near or below zero there. Local fields and those transitions' lifetimes would move and weaken that resonance, so the values at this wavelength are only rough.", "Sunlight (AM1.5G) offers 34.7 mA/cm² above the band gap of 1.35 eV, of which a film 500 nm thick on a mirror, with no reflection at its front, absorbs 29.2 by direct transitions. With only the radiative loss of a perfect absorber with that gap, a film's efficiency would be 28.2%. That is as uncertain as the absorption near the edge.", "The shift exceeds the gap that it corrects, so the strength of the absorption near the edge is uncertain. Where that absorption is strong, the index is uncertain too, even at long wavelengths. In a magnet one shift for all transitions is crude, and those within an ion's own shell, which colour many such crystals, are missing. Local fields, which are strong in a molecule or a molecular ion, would lower the index most along its bonds, and can halve the birefringence, though they hardly changed a carbonate's. If p, d or f levels of Pb form a band edge, spin–orbit coupling mixes them, which can brighten a weak or forbidden transition, though not one that parity forbids.", "The remaining notes are on the crystal's structure and ground state.", "The ground state's band edges weren't searched for again with spin–orbit coupling, so its gap with that may be too wide.", "Without a U, the gap in r²SCAN of a compound with moments on an open d shell can be several times too narrow."]}, "run_times": {"this_property": ["HSE06 single point with band energies (40 atoms, 20 k-points, bands at 9 k-points, spin-polarised): 1.8 min on 32 vCPUs (Intel Xeon).", "r²SCAN single point with independent-particle optics (40 atoms, 84 k-points, 267 bands, k·p interpolation between the k-points, spin-polarised): 3.5 min on 16 vCPUs (Intel Xeon).", "r²SCAN single point with independent-particle optics (40 atoms, 84 k-points, 1 k-point for the optics, 51 empty bands, spin-polarised): 81 s on 16 vCPUs (Intel Xeon).", "Together these used 2.2 vCPU-hours."]}}